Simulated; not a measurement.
{"formula": "Ba2CuF7", "space_group": "C2/c", "property": "magnetic ground state among collinear orders", "method": {"name": "r²SCAN", "program": "dft", "known_error": "On insulators without a U in our tests, it told rightly whether a magnet has a net moment or is an antiferromagnet in 124 of 135, missed measured ordered moments by 0.4 μB on average, and gave an order to 9 of 22 that really have none. Its competing phases and elements may have used one too. Put on one zero, their energies agreed within 0.13 meV per atom in nine of ten, but about one magnetic run in fifty ended in another state."}, "notes": ["In our tests on oxides and fluorides of Cu or Ag that is beyond divalent, the gap in r²SCAN was typically 45 to 65% narrower than HSE06's, which may itself be too wide."], "values": {"magnetic_order": "none", "kind_of_order_is_decided_in_this_method": true, "net_moment_μB_per_formula_unit": 0.0}, "structure": {"cell": {"a": 12.308, "b": 8.178, "c": 8.421, "beta": 131.87}, "sites": [["Ba", "8f", 0.1698, 0.0886, 0.0845], ["Cu", "4e", 0, 0.3724, 0.25], ["F", "4e", 0, 0.1081, 0.25], ["F", "8f", 0.0814, 0.3783, 0.14], ["F", "8f", 0.1308, 0.1762, 0.7474], ["F", "8f", 0.1779, 0.3977, 0.4998]], "relaxed_in": "r²SCAN", "starting_structure": "a calculated one from the Alexandria database"}, "ground_state": {"method": "r²SCAN", "program": "dft", "energy_above_hull_meV_per_atom": 121}, "notes_on_the_results": {"notes": ["No lower state came from starting with parallel or opposed spins."]}}